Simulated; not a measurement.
{"defect": "a vacancy of O", "place": "4.2 Å from the electrode's outer plane at interface 2, in the amorphous Ta₂O₅", "stack": "amorphous Ta₂O₅ between TiN(001) electrodes with 5.2 more O per nm²", "series": ["A vacancy of O, in a stack of amorphous Ta₂O₅ between TiN(001) electrodes with 5.2 more O per nm², by its depth"], "model": "The clean cell has 282 atoms and an area of 116 Å², with sides of 10.8 and 10.8 Å. It repeats the electrode and the oxide with no vacuum, so it's a shorted capacitor with two interfaces, whose outer planes of metal are 21.3 Å apart. The electrode is 5 atomic planes of rock-salt TiN(001). It has r²SCAN's lattice. The oxide has 6 O atoms beyond its formula for each interface. So thin a glass lies partly in layers along the electrodes. The learned potential PET-MAD melted the oxide and cooled it over 19 ps to its bulk's density, with springs that kept the electrode whole and the layers from mixing. r²SCAN took the lowest of 3 such stacks, tried 28 local disturbances on it (none of the last round lowered it by over 0.06 eV), and relaxed its atoms and period. It is one model, and a real interface has many structures. A barrier comes from a straight line through the oxide's inner potentials, extended towards the metal, though in a glass they can bend. ", "method": "Plane-wave PAW DFT, with waves that fade out about a cutoff of 510 eV and end at 561, a shifted 2×2×1 k-mesh and 0.2 eV of Gaussian smearing, extrapolated to none. The meta-GGA r²SCAN and the screened hybrid HSE06 each relaxed all the atoms, and the meta-GGA LAK is a single point on r²SCAN's structures. Each functional's last run had a search for lower electronic states, and a free spin unless a note says otherwise. A hybrid gives the oxide the widest gap of these, and is the least suited to the metal. The learned potential PET-MAD relaxed 11 starts at this site. r²SCAN relaxed 3 of the resulting forms and the unrelaxed site, and then the lowest with its ions moved as for a higher and a lower charge. HSE06 began from r²SCAN's lowest, from any near rival of another charge, from the unrelaxed site, and with those moves if a level lay near the Fermi level. Before r²SCAN's lowest form was chosen, another learned potential relaxed 64 distortions of the best so far, which gave no new form to try. The lattice is the clean stack's. Every formation energy includes r²SCAN's step to a 4×4×1 mesh, which is +0.00 eV. The oxide's band edges are its bulk's in the same functional, lined up by the potential at its inner atoms. A glass's lie in the tails of its bands. The cell is neutral, so any charge on the defect comes from the electrodes, whose Fermi level sets it. Every value is for this cell's 8.6 × 10¹³ defects per cm², with no correction to a lone defect. Inside the oxide that density favours smaller charges, lowers a positive defect's levels and raises a negative one's. No value has vibrations or temperature.", "known_errors": "Against 10 measured barriers for electrons, in stacks with stoichiometric interfaces, HSE06 was 1.34 eV off on average (42% of their size), mostly too low. That failed our check, as it did no better between like cases than predicting no change. Against 8 measured barriers for electrons, in stacks with oxidised interfaces, HSE06 was 0.80 eV off on average (25% of their size), mostly too low. That failed our check, as it did no better between like cases than predicting no change. A defect's shift of the barrier had the measured sign in 9 of 9 cases in HSE06, as a median over sites, though 7 of those medians were under 0.1 eV. No formation energy or size of a shift was checked. Where this model's barriers differ from a real gate's, a defect inside the oxide can take another charge there, and its energy differs by about its charge times that. In r²SCAN, doubling the cell's area (at one k-point) lowered the formation energies of charged defects inside the oxide by 0.07 to 0.21 eV in HfO₂ (four cases, averaging 3.5% of their mean size) and by 0.4 to 0.5 eV in SiO₂ (three, 23%). It moved two in amorphous Al₂O₃ by −0.1 and +0.7 eV, the second of which had rebuilt the small cell's glass, and two at an interface by up to 0.06 eV. A harder search, from other random starts, agreed within 0.02 eV in 22 of 23 sampled cases, and lowered one O vacancy in a glass by 1.4 eV (23%). Both used only PET-MAD. Further starts from another learned potential lowered 5 of 50 cases by over 0.1 eV, by a median of 0.4 eV (19%) and up to 4.8, and the method says whether this case had those. No search annealed, so a lower form can still be missed, above all in a glass.", "notes": ["It's only metastable here: a relaxation in which the vacancy hopped or its surroundings rebonded gave a lower formation energy, of about 5.56 eV in r²SCAN."], "conventions": "A formation energy exchanges atoms with O₂ molecules. Edges and peaks count from the Fermi level, and the near atoms' places from the defect, with z rising through the oxide from interface 1 to 2. The barrier runs from the Fermi level to the oxide's conduction edge, and HSE06's is for its own relaxed stack. The bands' shift fades towards a far electrode because the two are shorted. The barrier's shift follows that of the bands back to the nearer interface, and a positive one raises the electrode's effective work function. A peak is one in the density of Kohn–Sham states on the oxide's atoms near the defect, between −5 and +2.8 eV, and isn't a charge transition level. An orbital of both spins that lay wholly on those atoms would count as two states. The energy of moving this site's O atom elsewhere is the vacancy's formation energy plus that of the O in its new place, in a separate cell with r²SCAN's structure, so the two don't interact. A negative scavenging energy means that the electrode's interior would take it. An O that is added at the interface often takes another's site and pushes that one along it or into the oxide, so its energy depends on this model's structure.", "the_site_in_the_clean_stack_in_r²SCAN": [{"atom": "O249", "bonds_angstrom": ["Ta 1.85", "Ta 1.94"], "bader_charge": -1.17}], "formation_energy_eV": {"HSE06": 5.78, "LAK": 5.78, "r²SCAN": 5.95}, "scavenging_energies_eV": {"on an inner site of the electrode's N, which is pushed towards the interface or into it": {"HSE06": 6.0, "LAK": 6.13, "r²SCAN": 6.11}, "in a vacancy of N that the electrode already has": {"HSE06": 1.51, "LAK": 1.18, "r²SCAN": 1.23}}, "moving_its_O_to_the_nearer_interface_eV": {"HSE06": 3.04, "LAK": 2.41, "r²SCAN": 3.03}, "electron_barrier_of_the_clean_interface_eV": {"HSE06": 1.84, "LAK": 1.75, "r²SCAN": 1.66}, "shift_of_that_barrier_eV": {"HSE06": 0.02, "LAK": 0.02, "r²SCAN": 0.01}, "agreement_of_the_functionals": {"formation_energy": "the same sign in all, with a spread of 0.17 eV, or 3% of its mean size", "shift_of_the_barrier": "within 0.02 eV of zero in all, with a spread of 0.01 eV"}, "relaxed_structure": {"HSE06": {"bonds_angstrom": {"Ta240": {"O278": 1.83, "O213": 1.84, "O235": 1.88, "O245": 2.45}, "Ta165": {"O156": 1.8, "O203": 1.86, "O232": 1.91, "O245": 2.13}}, "distances_across_the_vacancy_angstrom": {"Ta240–Ta165": {"now": 3.03, "clean": 3.34}}, "new_bonds_between_host_atoms_angstrom": {"Ta240–O245": 2.45}, "largest_move_of_a_host_atom_angstrom": {"within 5 Å": 0.33, "beyond": 0.17}, "near_atoms_angstrom": {"Ta240": [-1.63, 0.18, 0.68], "Ta165": [1.24, 1.15, 0.86], "O232": [2.57, 0.72, -0.44], "O213": [-2.52, -0.94, -0.48], "O245": [-0.35, 1.64, 2.19], "O235": [-2.26, 1.87, 0.17], "O227": [0.6, -2.98, -0.05], "O278": [-1.96, -0.52, 2.34], "O214": [0.69, -2.08, 2.38], "O203": [2.19, 0.54, 2.34], "O156": [1.31, 2.93, 0.63], "O216": [0.17, 0.47, -3.53], "O138": [1.32, -2.14, -2.54], "O196": [-1.11, -1.98, -3.6], "Ta183": [1.89, -3.57, -1.4], "Ta238": [0.72, -1.21, -4.05], "Ta195": [0.96, -3.86, 1.6]}}, "r²SCAN": {"bonds_angstrom": {"Ta240": {"O278": 1.84, "O213": 1.85, "O235": 1.88, "O245": 2.45}, "Ta165": {"O156": 1.8, "O203": 1.87, "O232": 1.91, "O245": 2.13}}, "distances_across_the_vacancy_angstrom": {"Ta240–Ta165": {"now": 3.03, "clean": 3.34}}, "new_bonds_between_host_atoms_angstrom": {"Ta240–O245": 2.45}, "largest_move_of_a_host_atom_angstrom": {"within 5 Å": 0.33, "beyond": 0.16}}}, "electrons": {"HSE06": {"oxide_edges_nearest_the_defect_in_the_clean_stack_eV": {"valence": -3.01, "conduction": 1.77}, "those_edges_as_the_layer_of_defects_shifts_them_eV": {"valence": -3.02, "conduction": 1.76}, "peaks_that_it_adds_in_that_gap": [{"eV": -1.18, "state": "filled", "states_on_the_near_atoms": 1.9, "mostly_on": ["Ta240", "Ta165"]}, {"eV": 1.71, "state": "empty", "states_on_the_near_atoms": 1.1, "mostly_on": ["Ta240", "Ta165"]}], "bader_electrons_gained_by_the_electrode": 0.0, "bader_charges": {"Ta240": 2.3, "Ta165": 2.52}, "their_changes_from_the_clean_stack": {"Ta240": -0.69, "Ta165": -0.51}, "spin_on_the_near_atoms_muB": 0.0, "shift_of_the_oxide's_bands_eV_by_distance_from_that_interface": {"5 Å": -0.01, "9 Å": 0.02, "12 Å": 0.01, "14 Å": 0.0, "17 Å": 0.0}}, "LAK": {"oxide_edges_nearest_the_defect_in_the_clean_stack_eV": {"valence": -2.24, "conduction": 1.68}, "those_edges_as_the_layer_of_defects_shifts_them_eV": {"valence": -2.24, "conduction": 1.67}, "peaks_that_it_adds_in_that_gap": [{"eV": -0.84, "state": "filled", "states_on_the_near_atoms": 1.9, "mostly_on": ["Ta240", "Ta165"]}, {"eV": 1.49, "state": "empty", "states_on_the_near_atoms": 1.2, "mostly_on": ["Ta240", "Ta165", "O245"]}], "bader_electrons_gained_by_the_electrode": 0.0, "bader_charges": {"Ta240": 2.32, "Ta165": 2.53}, "their_changes_from_the_clean_stack": {"Ta240": -0.68, "Ta165": -0.51}, "spin_on_the_near_atoms_muB": 0.0, "shift_of_the_oxide's_bands_eV_by_distance_from_that_interface": {"5 Å": 0.0, "9 Å": 0.01, "12 Å": 0.01, "14 Å": 0.0, "17 Å": 0.0}}, "r²SCAN": {"oxide_edges_nearest_the_defect_in_the_clean_stack_eV": {"valence": -2.14, "conduction": 1.58}, "those_edges_as_the_layer_of_defects_shifts_them_eV": {"valence": -2.15, "conduction": 1.58}, "peaks_that_it_adds_in_that_gap": [{"eV": -0.71, "state": "filled", "states_on_the_near_atoms": 1.8, "mostly_on": ["Ta240", "Ta165"]}, {"eV": 1.41, "state": "empty", "states_on_the_near_atoms": 1.1, "mostly_on": ["Ta240", "Ta165", "O245"]}], "bader_electrons_gained_by_the_electrode": 0.01, "bader_charges": {"Ta240": 2.26, "Ta165": 2.46}, "their_changes_from_the_clean_stack": {"Ta240": -0.66, "Ta165": -0.5}, "spin_on_the_near_atoms_muB": 0.0, "shift_of_the_oxide's_bands_eV_by_distance_from_that_interface": {"5 Å": -0.01, "9 Å": 0.01, "12 Å": 0.01, "14 Å": 0.0, "17 Å": 0.0}}}, "run_times": ["search of the defect's forms with the learned potential PET-MAD, 5 runs (281 to 283 atoms): 94 to 751 s each on 16 vCPUs (AMD EPYC, Intel Xeon).", "relaxation with r²SCAN, 16 runs (281 to 283 atoms): 140 to 969 s each on 16 vCPUs (AMD EPYC, Intel Xeon).", "single point with r²SCAN, 12 runs (281 to 283 atoms): 332 to 1,864 s each on 32 vCPUs (AMD EPYC, Intel Xeon).", "relaxation with r²SCAN, 6 runs (281 atoms): 517 to 3,023 s each on 32 vCPUs (AMD EPYC, AMD EPYC 9755, Intel Xeon).", "relaxations with a learned potential, and not DFT, 5 runs (281 to 283 atoms): 11 to 16 s each on one shared H100.", "single point with HSE06, 6 runs (281 to 283 atoms): 217 to 272 s each on one H200.", "relaxation with HSE06 (282 atoms): 58 s on one H200.", "relaxation with HSE06, 4 runs (281 atoms): 84 to 111 s each on one H100.", "single point with HSE06 (281 atoms): 215 s on one H100.", "single point with LAK, 6 runs (281 to 283 atoms): 669 to 1,601 s each on 32 vCPUs (AMD EPYC, Intel Xeon).", "survey of an interstitial's places with the learned potential PET-MAD, 2 runs (283 atoms): 75 to 157 s each on 16 vCPUs (Intel Xeon).", "single point with PBEsol, 5 runs (281 to 283 atoms): 450 to 1,125 s each on 32 vCPUs (AMD EPYC, Intel Xeon)."]}